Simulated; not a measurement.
{"property": "binding of a point defect to a dislocation", "host": "GaAs", "host_structure": "zinc-blende", "dislocation": "30° Shockley partial", "burgers_vector": "1/6⟨112⟩, 2.31 Å long", "line": "⟨110⟩", "glide_plane": "{111}", "core": "As core", "form": "glide set, with its core atoms paired along the line", "defect": "interstitial O", "series": ["Interstitials at the 30° Shockley partial (As core) in GaAs, by defect", "Interstitial O at the dislocations of GaAs, by dislocation"], "definition": "The defect's energy in the perfect crystal less that at its best place found at the core, each over the same cell without it, so that a positive value means attraction. The defect is defined by the atoms added and removed, and may take any shape. The main value has the Fermi level at the middle of each method's own gap, and on each side the charge that HSE06 makes stable there, among those found. The cores' own bands keep their filling.", "cell": "A periodic cell of 576 atoms, 16.0 Å long along the line, has two straight dislocations of opposite sign, joined by a ribbon of intrinsic stacking fault. Each lies 19 Å from the nearest other, and the cell was strained to cancel its mean stress, except along the line. The two cores are chemically unlike, and can carry opposite charges, which shifts each one's electrostatic potential. One dislocation takes the defect.", "method": "Plane-wave PAW DFT in our DFT code, at 0 K, with no vibrations or spin–orbit coupling. Every run has a cutoff of 330 eV (the middle of its fade, and below the program's default for many elements), with our DFT code's larger frozen core for As, and Gaussian smearing of 0.01 eV. r²SCAN relaxed the structures, at its own lattice. The values in HSE06 and a dielectric-dependent r²SCAN hybrid (8.6% exact exchange, which is 1/ε∞ in r²SCAN) are single points on those. Each supercell's energy follows our DFT code's search for lower electronic states, magnetic ones included. The reference is a perfect supercell of 576 atoms with the same length along the line. Forces are under 0.02 eV/Å, at the k-point (¼, ¼, ¼). Charged cells have Kumagai and Oba's correction, with r²SCAN's static permittivity (a mean of 13.7), and the two cells are aligned by the potential at the atoms farthest from the cores. A charge counts only where our own test finds its carriers bound to the defect, and not spread through the cell or along a core. A carrier that only a hybrid's own relaxation would trap is missed.", "search": "At the core the learned potential PET-MAD made 96 relaxations, from unlike hollows and other places and from random leaps. At each charge of the main search another learned potential relaxed 76 starts. In 88 more in all, the interstitial had changed places with a near atom. DFT relaxed 12 structures: the lowest of those, and at other charges its own lowest and some with a bond opened. The perfect crystal was searched likewise, with 6 in DFT.", "known_errors": "This kind of calculation missed its small check against measurements. In Si, r²SCAN binds neutral O 44% and neutral B 90% more strongly than measured, and neutral Au 53% more weakly, though measurements average over sites. A weaker check of sites, mostly against images of nitride alloys, passed with 9 of 10: in eight cases in GaN, AlN and diamond (four from one experiment) r²SCAN puts the solute on the observed side of the core, as its size alone would, and in GaN it picks the dislocation that gathers more Al, but not the one that gathers more Mg. Binding energies in other hosts, and the charge levels, are unchecked. In 15 repeats, a cell with 1.8 times the atoms changed r²SCAN's binding by 0.025 eV (3%) on average, and by up to 0.08 eV (20%) for a charged dopant in GaAs. In 5, a longer line changed it by 0.016 eV (1%) on average. In 29 random cases, two searches from different seeds, one twice as wide and neither with exchanges of atoms, gave main values within 0.05 eV in 25. For a vacancy and an interstitial in SiC they differed by 0.6 and 0.7 eV (19 and 66%). In 6 cases the energy at some charge differed by over 0.1 eV, so the other charges and the levels are less sure. On 67 bindings in 14 semiconductors, r²SCAN in VASP differed by 0.024 eV (2%) on average, and at most by 0.18 eV (43%), for Cu in InP. That leaves out five in which VASP ended in another spin state, and those in which it gave no value. In 58 tests of r²SCAN, PBEsol and RPBE on small cells, these settings gave forces within 0.5% of those at 600 eV with the default cores.", "charge": {"at_the_core": 0, "in_the_perfect_crystal": 0}, "binding_energy_eV": {"r²SCAN": 0.81, "HSE06": 0.83, "dielectric-dependent r²SCAN hybrid": 0.83}, "by_charge": {"+2": {"r²SCAN at the core": "leaves holes in a band", "r²SCAN in the perfect crystal": "leaves holes in a band"}, "0": {"r²SCAN at the core": "1 As + 1 Ga at 1.76–1.84 Å, 0.0 μB", "r²SCAN in the perfect crystal": "1 As + 1 Ga at 1.75–1.81 Å, 0.0 μB", "binding_eV": {"r²SCAN": 0.81, "HSE06": 0.83}}, "−2": {"r²SCAN at the core": "1 As + 1 Ga at 1.80–1.93 Å, 0.0 μB", "r²SCAN in the perfect crystal": "4 Ga at 2.05–2.06 Å, 0.0 μB", "binding_eV": {"r²SCAN": 1.73, "HSE06": 1.78}}}, "charge_levels": {"about": "Transitions between the charges that count, in eV above the perfect crystal's valence edge, so with no shallow, hydrogen-like ones. HSE06 has only the charges that r²SCAN makes stable in or near its gap, at the core or in the crystal. The core's are given only within the window in which the clean core stays neutral, as judged by the clean array's bands and by opening a bond to trap two carriers.", "r²SCAN": {"crystal's_gap": 0.96, "in_the_perfect_crystal": "none found", "window": [0.1, 0.65], "at_the_core": {"0/−2": 0.51}, "binding_eV_with_the_Fermi_level_at_the_window's_ends": [0.81, 1.1]}, "HSE06": {"crystal's_gap": 1.36, "in_the_perfect_crystal": {"0/−2": 1.26}, "window": [0.12, 0.93], "at_the_core": {"0/−2": 0.78}, "binding_eV_with_the_Fermi_level_at_the_window's_ends": [0.83, 1.13]}}, "by_place": {"about": "r²SCAN's binding at each unlike place that it relaxed, with the charge 0 there and in the perfect crystal. It leaves out 1 where the defect didn't hold that charge or the other dislocation changed, which may be lower.", "columns": ["x from the core's middle (Å)", "y", "the clean site's volume (% over the crystal's)", "nearest atoms", "binding (eV)"], "rows": [[0.8, 2.1, 5.3, "1 As + 1 Ga at 1.76–1.84 Å", 0.81], [0.8, 2.2, 3.5, "1 As + 1 Ga at 1.76–1.84 Å", 0.79], [-0.7, 0.0, 2.7, "1 As + 1 Ga at 1.74–1.84 Å", 0.74], [-2.4, 1.8, 2.6, "1 As + 2 Ga at 1.90–1.94 Å", 0.6], [-2.1, -0.8, 4.2, "1 As + 1 Ga at 1.78–1.83 Å", 0.6], [2.7, 2.7, 4.0, "1 As + 1 Ga at 1.75–1.83 Å", 0.37]]}, "structures_in_r²SCAN": {"about": "Of the main states. Atoms are given in Å from the guest, with z along the line, and at the core y normal to {111}. The crystal's nearest neighbours are 2.45 Å apart. An interstitial's clean site is the six nearest atoms of the clean cell. A Löwdin charge depends on its basis, and suits only a comparison of the two places.", "clean_core": {"period_ang": 8.02, "in_8.02_ang_of_line": {"rings_of_3_4_5_or_7_atoms": {"5": 3}, "atoms_without_their_four_usual_neighbours": {"As bonded to 1 As and 3 Ga": 2}}, "shortest_and_longest_bonds_ang": {"Ga–As": [2.4, 2.56], "As–As": [2.53, 2.53]}, "least_and_greatest_bond_angle_deg": [91, 124]}, "at_the_core": {"ang_from_the_core's_middle": 2.3, "side": "away from the extra half-plane (stretched)", "clean_site's_Voronoi_volume_percent_over_the_crystal's": 5.3, "nearest_atoms": "1 As + 1 Ga at 1.76–1.84 Å", "host_atoms_that_moved_over_0.3_bonds": 0, "Lowdin_charge_e": -0.72, "moment_added_to_the_cell_muB": 0.0, "atoms": ["O 0.00 0.00 0.00", "As 1.02 0.14 1.43", "Ga -0.56 1.15 -1.33", "Ga 1.18 -2.25 1.77", "As 0.86 0.34 -3.10", "As -2.89 0.36 -1.52", "Ga -0.44 1.12 3.08", "Ga 1.17 -2.05 -2.55", "As 2.16 -2.91 -0.43", "Ga 3.26 1.17 1.16", "As -0.41 3.60 -1.10", "As -2.79 0.36 2.58", "Ga -3.97 1.19 0.55", "Ga -3.09 -2.07 -1.94", "As -1.02 -3.13 2.62", "As -0.99 -3.11 -2.89", "Ga -3.18 -2.06 2.27"]}, "in_the_perfect_crystal": {"nearest_atoms": "1 As + 1 Ga at 1.75–1.81 Å", "host_atoms_that_moved_over_0.3_bonds": 0, "Lowdin_charge_e": -0.73, "moment_added_to_the_cell_muB": 0.0, "relaxation_volume_from_the_cell's_pressure_ang3": 13.2, "atoms": ["O 0.00 0.00 0.00", "As 1.16 -0.89 -0.96", "Ga -0.40 0.22 1.75", "Ga -0.15 0.04 -2.79", "As -0.24 2.64 1.59", "As -2.62 -0.75 1.58", "Ga 3.38 0.07 -0.59", "Ga 0.99 -3.29 -0.58", "As -0.18 2.48 -2.53", "Ga -1.33 3.30 -0.50", "As -2.46 -0.75 -2.53", "Ga -3.62 0.07 -0.51", "As 0.98 -0.76 3.47", "As 3.26 2.51 -0.53", "Ga 2.11 3.34 1.49", "As -1.35 -4.01 -0.53", "Ga -2.51 -3.20 1.49"]}}, "run_times": ["r²SCAN relaxation of the host alone in the dipole's cell, with a search for lower electronic states, in our DFT code (576 atoms): 48 s on one H200.", "a search of a defect's sites and shapes, with the learned potential PET-MAD, 2 runs (576 atoms): 313 to 430 s each on 16 vCPUs (AMD EPYC).", "r²SCAN relaxation of the defect in the dipole's cell, with a search for lower electronic states, in our DFT code, 12 runs (577 atoms): 49 to 61 s each on one H100.", "relaxations with a learned potential, and not DFT, 10 runs (577 atoms): 6 to 19 s each on one shared H100.", "r²SCAN relaxation of the host after the guest has left, in the dipole's cell, with a search for lower electronic states, in our DFT code (576 atoms): 56 s on one H100.", "HSE06 single point of the defect in the dipole's cell, with a search for lower electronic states, in our DFT code, 2 runs (577 atoms): 106 to 116 s each on one H100.", "HSE06 single point of the host alone in the dipole's cell, with a search for lower electronic states, in our DFT code (576 atoms): 93 s on one H100.", "r²SCAN relaxation of carriers that the clean core traps, in the dipole's cell, with a search for lower electronic states, in our DFT code (576 atoms): 52 s on one H200.", "r²SCAN relaxation of carriers that the clean core traps, in the dipole's cell, with a search for lower electronic states, in our DFT code (576 atoms): 54 s on one H100.", "HSE06 single point of carriers that the clean core traps, in the dipole's cell, with a search for lower electronic states, in our DFT code (576 atoms): 89 s on one H200.", "dielectric-dependent r²SCAN hybrid single point of the defect in the dipole's cell, with a search for lower electronic states, in our DFT code (577 atoms): 154 s on one H100.", "dielectric-dependent r²SCAN hybrid single point of the host alone in the dipole's cell, with a search for lower electronic states, in our DFT code (576 atoms): 113 s on one H200.", "r²SCAN relaxation of the host alone in the perfect supercell, with a search for lower electronic states, in our DFT code (576 atoms): 41 s on one H100.", "r²SCAN relaxation of the defect in the perfect supercell, with a search for lower electronic states, in our DFT code, 6 runs (577 atoms): 47 to 52 s each on one H100.", "HSE06 single point of the defect in the perfect supercell, with a search for lower electronic states, in our DFT code, 2 runs (577 atoms): 106 to 123 s each on one H100.", "HSE06 single point of the host alone in the perfect supercell, with a search for lower electronic states, in our DFT code (576 atoms): 87 s on one H200.", "dielectric-dependent r²SCAN hybrid single point of the defect in the perfect supercell, with a search for lower electronic states, in our DFT code (577 atoms): 141 s on one H100.", "dielectric-dependent r²SCAN hybrid single point of the host alone in the perfect supercell, with a search for lower electronic states, in our DFT code (576 atoms): 114 s on one H200."]}